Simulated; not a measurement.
{"formula": "CsBrF6", "space_group": "R-3", "property": "elastic stiffness", "method": {"name": "r²SCAN, from the stresses under strains of about 1% with the atoms relaxed, at 0 K", "program": "dft", "known_error": "In our tests of r²SCAN on semiconductors and insulators without moments, the bulk modulus was typically 6% from the measured one (167 crystals), and the shear modulus 4%, mostly too high (57)."}, "notes": ["The constants are the independent ones, in Voigt's notation, with x along a and y in the plane of a and b.", "The first three moduli are a polycrystal's, as Hill's means of Reuss's and Voigt's bounds, and they give the sound speeds and the Debye temperature. The hydrostatic bulk modulus is a single crystal's, in the limit of zero pressure. The minimum conductivity is Cahill's estimate of what vibrations alone would carry in the same solid fully disordered, at high temperature, and isn't the crystal's.", "An elastically stable crystal can still have unstable vibrations.", "The remaining notes are on the crystal's structure and ground state.", "The gap of a halide in r²SCAN is typically 25 to 35% too narrow, by our tests."], "caution": "Some of these results are doubtful; see the notes after them.", "structure": {"cell": {"a": 7.886, "c": 8.006}, "sites": [["Cs", "3a", 0, 0, 0], ["Br", "3b", 0, 0, 0.5], ["F", "18f", 0.0521, 0.2139, 0.6377]], "relaxed_in": "r²SCAN", "starting_structure": "a measured one from the Crystallography Open Database"}, "values": {"bulk_modulus_GPa": 13.9, "shear_modulus_GPa": 6.1, "young_modulus_GPa": 16.0, "poisson_ratio": 0.31, "elastically_stable": true, "elastic_constants_GPa": {"C11": 28.0, "C12": 8.6, "C13": 4.7, "C33": 33.5, "C44": 2.4, "C14": 0.2, "C15": -0.6}, "density_g_per_cm3": 3.78, "hydrostatic_bulk_modulus_GPa": 13.9, "bulk_modulus_bounds_GPa": [13.9, 13.9], "shear_modulus_bounds_GPa": [4.5, 7.7], "universal_anisotropy_index": 3.5, "bulk_over_shear_modulus": 2.29, "young_moduli_along_x_y_z_GPa": [24.8, 24.8, 32.3], "linear_compressibilities_along_x_y_z_per_TPa": [24.4, 24.4, 23.0], "longitudinal_sound_speed_km_per_s": 2.42, "transverse_sound_speed_km_per_s": 1.27, "mean_sound_speed_km_per_s": 1.42, "debye_temperature_K": 161, "minimum_lattice_thermal_conductivity_W_per_m_K": 0.4}, "ground_state": {"method": "r²SCAN", "program": "dft", "energy_above_hull_meV_per_atom": 0, "magnetic_order": "none"}, "notes_on_the_results": {"notes": ["The crystal is so anisotropic that its polycrystal's shear modulus, and what follows from that, is only a rough guide."]}, "run_times": {"this_property": ["r²SCAN relaxation in a fixed cell for the elastic constants, 4 runs (8 atoms, 128 k-points, 4 steps): 9 to 11 s each on 16 vCPUs (AMD EPYC), summing to 41 s.", "r²SCAN relaxation in a fixed cell for the elastic constants (8 atoms, 128 k-points, 2 steps): 8 s on 4 vCPUs (AMD EPYC).", "Together these used 11 vCPU-minutes."]}}